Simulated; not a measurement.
{"formula": "Sc7Pd3", "space_group": "P6_3mc", "property": "a calculation that gave no result", "of": {"calculation": "magnetocrystalline anisotropy", "settings": {"functional": "r2SCAN", "self-consistent": false}}, "method": {"name": "magnetocrystalline anisotropy, for the crystal as relaxed in r²SCAN", "program": "dft"}, "notes": ["The remaining notes are on the crystal's structure and ground state.", "r²SCAN can give a metal moments that are too large, or that the real one lacks, and can choose the wrong order."], "structure": {"cell": {"a": 9.251, "c": 5.832}, "sites": [["Sc", "2b", "1/3", "2/3", 0], ["Sc", "6c", 0.1256, 0.8744, 0.1756], ["Sc", "6c", 0.4625, 0.5375, 0.4737], ["Pd", "6c", 0.192, 0.808, 0.7422]], "relaxed_in": "r²SCAN", "starting_structure": "a calculated one from the Alexandria database"}, "ground_state": {"method": "r²SCAN", "program": "dft", "energy_above_hull_meV_per_atom": 65, "magnetic_order": "ferromagnetic"}, "notes_on_the_results": {"notes": ["The anisotropy is not settled, since the spins' response to spin–orbit coupling could not be solved."]}, "run_times": {"this_calculation": ["r²SCAN single point with force-theorem magnetic anisotropy, stopped by an error (20 atoms, 112 k-points, spin-polarised): 3.3 min on 16 vCPUs (Intel Xeon)."]}}